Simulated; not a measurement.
{"formula": "HfMo2", "space_group": "Fd-3m", "property": "surface energy and work function", "of": {"face": "(1 1 1)", "termination": "half a plane of Mo, with Hf at 0.55 Å beneath it as cut"}, "method": {"name": "r²SCAN on a slab", "program": "dft", "known_error": "In our r²SCAN tests, work functions were 0.2 eV too low on average and up to 0.7 (37 faces of 16 crystals), and five elements' mean surface energies within 21% of measurement; compounds' are untested."}, "notes": ["The surface stress is rough: in our test on one face of a metal, it went from 0.8 to 1.9 N/m with the mesh and the thickness.", "The cut leaves half of one plane on each side, and a face that ends in a whole plane can have very different values.", "The cut breaks 36.5 Hf–Mo (3.13 Å), 12.2 Hf–Hf (3.27 Å) and 12.2 Mo–Mo (2.67 Å) bonds per nm², for the two new faces together.", "The slab is bare and stoichiometric. A learned potential (PET-OMat) chose its cut and starting positions, from which r²SCAN relaxed it. A reconstruction may have been missed, and no other thickness was tried.", "The values leave out spin–orbit coupling."], "structure": {"origin_choice": 2, "cell": {"a": 7.551}, "sites": [["Hf", "8a", 0.125, 0.125, 0.125], ["Mo", "16d", 0.5, 0.5, 0.5]], "relaxed_in": "r²SCAN", "starting_structure": "a measured one from the Crystallography Open Database", "slab": {"atoms": 48, "thickness_A": 17.4, "surface_cell": {"a": 5.34, "b": 9.25, "gamma": 90.0}}}, "values": {"surface_energy_J_per_m2": 3.1, "work_function_eV": 3.15, "tensile_surface_stress_averaged_over_directions_N_per_m": 1.6, "outer_atoms_move_out_from_slab_middle_A": {"Mo": -0.28}}, "ground_state": {"method": "r²SCAN", "program": "dft", "energy_above_hull_meV_per_atom": 0, "magnetic_order": "none"}, "notes_on_the_results": {"notes": ["Another cut of this face gives 3.02 J/m², as the mean of its two sides.", "Another cut of this face gives 3.04 J/m², as the mean of its two sides."]}, "run_times": {"this_property": ["The learned potential PET-OMat, first guess at the structure, which DFT may not use (6 atoms): 14 s on 4 vCPUs (Intel Xeon).", "The learned potential PET-OMat, screening and relaxations of candidate slabs, 3 runs (at most 112 atoms): from 30 s (1 face) to 2.0 min (7 faces) on 16 vCPUs, summing to 3.1 min.", "r²SCAN relaxation in a fixed cell, 2 runs (cell with vacuum, 6 steps): 6 s (30 atoms, 28 k-points) and 7 s (60 atoms, 16 k-points) on one H100 GPU.", "r²SCAN relaxation in a fixed cell, 5 runs (cell with vacuum): from 45 s (24 atoms, 49 k-points, 6 steps) to 3.7 min (48 atoms, 28 k-points, 6 steps) on 16 vCPUs (AMD EPYC), summing to 9.1 min.", "r²SCAN single point, 5 runs: from 49 s (6 atoms, 1,815 k-points) to 6.1 min (30 atoms, 66 k-points, cell with vacuum) on 4 vCPUs, summing to 13 min.", "r²SCAN single point, 2 runs: 6 s (12 atoms, 1,044 k-points) and 6 s (60 atoms, 36 k-points, cell with vacuum) on one H100 GPU.", "r²SCAN single point, 6 runs: from 38 s (24 atoms, 121 k-points, cell with vacuum) to 3.5 min (48 atoms, 66 k-points, cell with vacuum) on 16 vCPUs (AMD EPYC), summing to 9.1 min.", "Together these used 6.6 vCPU-hours and 25 s of an H100.", "These runs were for 7 cuts of its faces together."]}}